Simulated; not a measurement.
{"formula": "K2LiCaBr5", "space_group": "Cmc2_1", "property": "effective masses", "method": {"name": "r²SCAN+rVV10 without spin–orbit coupling or phonons, as the bare bands' conductivity masses, averaged over each edge's carriers at 300 K", "program": "The DFT code and BoltzTraP2 26.3.1", "known_error": "We have no test on bands as narrow as its holes', whose masses depend strongly on the functional, and whose real carriers often hop as small polarons, while in our tests the electrons' masses of 12 semiconductors were 8% off HSE06's."}, "notes": ["A carrier's mass is the harmonic mean over directions.", "The distance to the next band is the least at one k-point, among the states within 0.1 eV of the edge.", "Coordinates of k are in the reciprocal axes of the conventional cell.", "The remaining notes are on the crystal's structure and ground state.", "The gap of a halide in r²SCAN+rVV10 is typically 25 to 35% too narrow, by our tests."], "caution": "Some of these results are doubtful; see the notes after them.", "structure": {"cell": {"a": 4.318, "b": 18.561, "c": 13.5}, "sites": [["K", "4a", 0, 0.1054, 0], ["K", "4a", 0, 0.1269, 0.3616], ["Li", "4a", 0, 0.4512, 0.244], ["Ca", "4a", 0, 0.2053, 0.6602], ["Br", "4a", 0, 0.0504, 0.6489], ["Br", "4a", 0, 0.2875, 0.0158], ["Br", "4a", 0, 0.3103, 0.3053], ["Br", "4a", 0, 0.3571, 0.6773], ["Br", "4a", 0, 0.4961, 0.9082]], "relaxed_in": "r²SCAN+rVV10", "starting_structure": "a calculated one from the Alexandria database"}, "values": {"electron_mass_mₑ": 0.91, "electron_masses_by_direction_mₑ": {"along a": 0.45, "along c": 1.0, "along b": 12}, "electron_density_of_states_mass_mₑ": 1.4, "effective_density_of_conduction_states_at_300_K_per_cm3": 4.1e+19, "conduction_bottom_at": "zone-boundary point k = (0, 1, 0)", "distance_to_the_next_conduction_band_eV": 0.05, "hole_mass_mₑ": 4.7, "hole_masses_by_direction_mₑ": {"along a": 2.4, "along c": 4.9, "along b": 40}, "hole_density_of_states_mass_mₑ": 6.7, "effective_density_of_valence_states_at_300_K_per_cm3": 4.3e+20, "valence_top_at": "Γ", "distance_to_the_next_valence_band_eV": 0.0}, "ground_state": {"method": "r²SCAN+rVV10", "program": "dft", "energy_above_hull_meV_per_atom": 5, "magnetic_order": "none"}, "notes_on_the_results": {"notes": ["HSE06 puts the conduction bottom at Γ, so the electrons' masses may differ from these."]}, "run_times": {"this_property": ["r²SCAN+rVV10 single point with band energies, 6 runs (18 atoms, 20 k-points): from 16 s (bands at 99 k-points) to 2.9 min (bands at 320 k-points) on 16 vCPUs, summing to 5.5 min.", "BoltzTraP2, band interpolation and Boltzmann transport (18 atoms, 12 bands, 436 irreducible k-points): 13 s on 4 vCPUs (AMD EPYC).", "Together these used 88 vCPU-minutes."]}}